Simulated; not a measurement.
{"formula": "Na2In2GeSe6", "space_group": "Cc", "property": "relaxed structure and ground state", "method": {"name": "r²SCAN+D3", "program": "dft", "in_general": "The crystal is relaxed with density functional theory in a plane-wave PAW code, using r²SCAN+D3, with spin. That is r²SCAN, a meta-GGA functional, with the D3(BJ) correction for dispersion forces. DFT starts from a learned potential's guess (PET-MAD or PET-OMat) where that lies near the starting structure, and from the starting structure too where the guess goes far. A few collinear magnetic orders are tried wherever a moment survives, and the relaxation keeps the starting symmetry unless such an order lowers it. All this is at 0 K, for perfectly ordered crystals, without zero-point energy, spin–orbit coupling or a Hubbard U. D3 adds an attraction between pairs of atoms, whose strength goes by their elements and their numbers of neighbours. It is used with Becke–Johnson damping and without its three-body term. D4 has one, but its pair terms differ too, since they depend on charges and have other fitted numbers. In the binding between layers, chains or molecules, that difference outweighed the triples in about half of 38 crystals that we compared. For some elements the pairs' strength can change abruptly with the number of neighbours, which put steps of up to 75 meV per atom in the energies of their measured crystals as we scaled the cells. Such steps turned up with Cr, Mn, Fe, Co, Ni, Ge, Mo, Tc, Ru, Pd, In, Sn, W, Re, Tl and Pb, though seldom with some of them."}, "notes": ["The dispersion term of r²SCAN+D3 can change abruptly with an atom's number of neighbours. As we scaled measured crystals' cells, this put steps of up to 5 meV per atom in the energies of some with Ge, and of up to 5 meV per atom in the energies of some with In. We didn't check this crystal or its elements' references for such a step. One could make its cell and energy wrong."], "structure": {"cell": {"a": 12.722, "b": 8.081, "c": 12.824, "beta": 108.93}, "sites": [["Na", "4a", 0, 0.0766, 0], ["Na", "4a", 0.2185, 0.3046, 0.6699], ["In", "4a", 0.0367, 0.4208, 0.3137], ["In", "4a", 0.3517, 0.0643, 0.0089], ["Ge", "4a", 0.2905, 0.2262, 0.2551], ["Se", "4a", 0.0188, 0.2757, 0.4855], ["Se", "4a", 0.2106, 0.0038, 0.8115], ["Se", "4a", 0.2133, 0.2575, 0.0637], ["Se", "4a", 0.25, 0.4608, 0.3458], ["Se", "4a", 0.4145, 0.201, 0.6271], ["Se", "4a", 0.4848, 0.2353, 0.3]], "relaxed_in": "r²SCAN+D3", "starting_structure": "a measured one from the Crystallography Open Database", "before_relaxation": {"space_group": "Cc", "cell": {"a": 12.707, "b": 8.116, "c": 12.76, "beta": 108.7}, "sites": [["Na", "4a", 0, 0.0736, 0], ["Na", "4a", 0.2173, 0.317, 0.6601], ["In", "4a", 0.0325, 0.4233, 0.3082], ["In", "4a", 0.3487, 0.0663, 0.0032], ["Ge", "4a", 0.2877, 0.2244, 0.2525], ["Se", "4a", 0.0147, 0.2762, 0.4789], ["Se", "4a", 0.208, 0.006, 0.8069], ["Se", "4a", 0.2128, 0.2582, 0.0606], ["Se", "4a", 0.2452, 0.4588, 0.341], ["Se", "4a", 0.4122, 0.1953, 0.6214], ["Se", "4a", 0.4817, 0.2344, 0.2987]]}}, "values": {"volume_Å3_per_atom": 28.34, "density_g_per_cm3": 4.38, "formation_energy_eV_per_atom": -0.838, "band_gap_eV": 1.85, "least_direct_gap_eV": 1.86, "magnetic_order": "none"}, "measured": ["Measured at an unlisted temperature: a = 12.707 Å, b = 8.116 Å, c = 12.760 Å and β = 108.70° (Zhou et al., Dalton Transactions, 2016; COD 7038848). The relaxed volume is 0.1% larger. In the measured cell, the relaxed fractional coordinates put every atom within 0.13 Å of its measured place."], "notes_on_the_results": {"notes": ["Relaxed Na₂In₂GeSe₆: space group Cc, 22 atoms in the primitive cell, 28.34 Å³ per atom, 4.38 g/cm³", "Neighbours: Na1 has 5 Se at 2.87 to 3.17 Å [distorted NaSe₅ trigonal bipyramid]. Na2 has 4 Se at 2.85 to 3.05 Å [NaSe₄, with angles of 95 to 124°]. In1 and In2 have 4 Se at 2.57 to 2.63 Å [InSe₄ tetrahedron, angles 93 to 118°]. Ge has 4 Se (2 at 2.34, 1 at 2.35 and 1 at 2.37 Å) [GeSe₄ tetrahedron, angles 104 to 118°]. Se1 and Se5 have 2 In at 2.57 to 2.60 Å and 2 Na at 2.85 to 2.87 Å. Se2, Se3 and Se6 have 1 Ge at 2.34 to 2.35 Å, 1 In at 2.61 to 2.63 Å (Ge–Se–In 97 to 102°) and 1 Na at 2.93 to 3.05 Å. Se4 has 1 Ge at 2.37 Å, 1 In at 2.63 Å and 2 Na at 2.87 and 3.17 Å. The shortest In–Ge distance is 3.73 Å, Na–Ge 3.75 Å and In–In 3.96 Å.", "DFT ends in this structure both from the starting structure and from a learned potential's guess.", "Formation energy: −0.838 eV per atom, from bcc Na (space group Im-3m), fcc In (space group Fm-3m, not its usual form), Ge (space group Fd-3m) and trigonal Se (space group P3_121).", "Magnetism: no moments survive from a start with parallel spins.", "Band gap (r²SCAN+D3): 1.85 eV, indirect, from a point near k = (0, 0.17, 0) to Γ. At their nearest, the two edges' k-points lie 0.13 Å⁻¹ apart. The least direct gap is 1.86 eV, at Γ. Here k is in the reciprocal axes of the conventional cell."]}, "run_times": {"this_calculation": ["The learned potential PET-MAD, first guess at the structure, which DFT may not use (22 atoms): 12 s on 4 vCPUs (AMD EPYC).", "r²SCAN+D3 single point, 3 runs (22 atoms): from 14 s to 27 s (both of those: 18 k-points, spin-polarised) on 16 vCPUs (AMD EPYC), summing to 62 s.", "r²SCAN+D3 relaxation, 2 runs (22 atoms): 12 s (15 k-points, 5 steps) and 35 s (18 k-points, 7 steps) on 16 vCPUs (AMD EPYC).", "r²SCAN+D3 single point with band energies, 2 runs (22 atoms, 18 k-points): 25 s (bands at 50 k-points) and 28 s (bands at 14 k-points) on 16 vCPUs (AMD EPYC).", "s-dftd3, D3 dispersion energies at several volumes (22 atoms): 1 s on 4 vCPUs (Intel Xeon).", "Together these used 44 vCPU-minutes."]}}